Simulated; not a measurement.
{"formula": "Na2Cu2PoO6", "space_group": "C2/m", "property": "band gap", "method": {"name": "HSE06, without phonons or spin–orbit coupling", "program": "dft", "known_error": "In our tests on nine magnetic oxides of copper, HSE06's gap was always wider than the measured one, by 1.4 eV on average."}, "notes": ["Whether the gap is direct is judged in the zone of the magnetic cell, which is twice as large as the crystal's primitive cell and folds its bands.", "Spin–orbit coupling, which is left out, may narrow this gap.", "In our tests on 27 insulators with polonium, it took 0.7 eV off the gap in the median, and up to 1.5.", "HSE06 with spin–orbit coupling isn't set up here for magnets.", "The remaining notes are on the crystal's structure and ground state.", "Nearly all the compounds of Po from which the hull is built are copies of like elements' compounds, so a missing competing phase is likelier than usual.", "r²SCAN can choose the wrong magnetic order, or give one to a crystal that really has none."], "values": {"band_gap_eV": 2.3, "gap_type": "indirect", "least_direct_gap_eV": 2.42, "band_gap_with_spin_orbit_eV": null, "sizes_of_the_largest_moments_within_atomic_spheres_μB": {"Cu": 0.73, "O": 0.11}}, "structure": {"cell": {"a": 5.957, "b": 8.818, "c": 6.052, "beta": 115}, "sites": [["Na", "4g", 0, 0.1858, 0], ["Cu", "4h", 0, 0.3373, 0.5], ["Po", "2c", 0, 0, 0.5], ["O", "4i", 0.2565, 0, 0.3394], ["O", "8j", 0.1865, 0.1752, 0.7212]], "relaxed_in": "r²SCAN", "starting_structure": "a guess, made by putting other elements into another crystal's structure, with its cell estimated from like compounds, by learned potentials and a fit to DFT's volumes"}, "ground_state": {"method": "r²SCAN", "program": "dft", "energy_above_hull_meV_per_atom": 49, "band_gap_eV": 0.92, "band_gap_with_spin_orbit_eV": 0.95, "magnetic_order": "antiferromagnetic"}, "run_times": {"this_property": ["HSE06 single point with band energies (22 atoms, 24 k-points, bands at 6 k-points, spin-polarised): 52 s on 16 vCPUs (AMD EPYC)."]}}